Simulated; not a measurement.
{"formula": "Y2ZnO4", "space_group": "C2/m", "property": "point defect", "of": {"defect": "Sm on Y's site", "site": ["Y", "4i", 0.3433, 0, 0.1874]}, "method": {"name": "HSE06 supercell at one k-point, with the atoms held where r²SCAN left them after a search in PBEsol, and corrected for its size, with the 4f electrons of Sm held in the core, as many as Sm³⁺ has", "program": "VASP 6.6.1, with our DFT code for the band gap and the permittivities, and pydefect 0.10.1 for the correction", "known_error": "This sort of defect wasn't checked systematically, but donors' levels deeper than 0.1 eV were 0.3 eV from measured ones on average, and anion vacancies' 0.5 eV; any level at which the 4f shell of Sm gains or loses an electron is missing, and so is any charge that needs one."}, "notes": ["An electron that might trap itself beside it wasn't sought.", "The remaining notes are on the crystal's structure and ground state.", "The gap in r²SCAN is typically 20 to 30% too narrow, by our tests."], "caution": "Some of these results are doubtful; see the notes after them.", "values": {"stable_charges": null, "transition_levels": null}, "structure": {"cell": {"a": 13.357, "b": 3.541, "c": 9.724, "beta": 121.08}, "sites": [["Y", "4i", 0.1132, 0, 0.4517], ["Y", "4i", 0.3433, 0, 0.1874], ["Zn", "4i", 0.349, 0, 0.7898], ["O", "4i", 0.0809, 0, 0.6544], ["O", "4i", 0.2548, 0, 0.3677], ["O", "4i", 0.298, 0, 0.9326], ["O", "4i", 0.4546, 0, 0.7211]], "relaxed_in": "r²SCAN", "starting_structure": "a guess, made by putting other elements into another crystal's structure, and relaxing or resizing it with learned potentials"}, "ground_state": {"method": "r²SCAN", "program": "our DFT code", "energy_above_hull_meV_per_atom": 63, "magnetic_order": "none"}, "notes_on_the_results": {"notes": ["Charges from +2 to −2 were calculated, in a supercell of 70 atoms whose images lie 9.7 Å apart. There, at one mean-value k-point, away from Γ, VASP relaxed 20 defect structures with PBEsol, and then, with r²SCAN, the best at each charge that the defect held. A relaxation stops, often at its first step in the second functional, once it is predicted to gain under 4 meV more in the first or 8 meV in the second, and that gain is counted. One that runs out of steps may have up to 50 meV left. The size correction (after Kumagai and Oba) uses a static permittivity of 11 to 25 by axis. Of two sites it is on the one that is lowest at a charge of 0, by 0.04 eV in PBEsol. Its other charges were started only there, and on another site its levels may differ.", "VASP then ran HSE06 on four of the defect's structures and on the perfect cell, with the atoms held. Those are the states that were stable in r²SCAN or might become so, and the hybrid hasn't tested any other charge. The valence-band top is the perfect cell's highest level, moved by r²SCAN's step from its k-point to the true top, and the gap of 4.6 eV is HSE06's by our DFT code.", "Its levels in HSE06 aren't settled, since the study in r²SCAN, with self-interaction taken out, traps a hole on it, and the hybrid binds it less than that study does, and by under 0.6 eV if at all, on a structure from that study.", "Counting from the valence-band top, the study from r²SCAN's energies, in the same gap, has (+1/0) at 0.66 eV; (0/−2) at 3.55 eV. That study's energy at a charge of +1 isn't plain r²SCAN's, whose self-interaction tends to spread a carrier. The trapped hole's energy is taken from its orbital, as calculated in the same structure without that carrier. Not all of that study's levels are settled.", "These further numbers aren't settled. By HSE06's own states, at +1, 0, −1 and −2, (+1/0) lies 0.36 eV above the valence-band top, and (0/−2) lies 0.89 eV below the conduction-band bottom."]}, "run_times": {"this_property": ["Our DFT code, r²SCAN single point (14 atoms, 54 k-points): 9 s on 4 vCPUs (Intel Xeon).", "Our DFT code, HSE06 single point with band energies (14 atoms, 36 k-points, bands at 2 k-points): 43 s on 16 vCPUs (Intel Xeon).", "Our DFT code, r²SCAN single point with band energies (14 atoms, 108 k-points, bands at 4 k-points): 16 s on 4 vCPUs (Intel Xeon).", "Our DFT code, r²SCAN DFPT Γ-point phonons, permittivity and Born charges with their ground state (14 atoms, 54 k-points, further k-points of its own for the field's response): 34 s on 16 vCPUs (AMD EPYC).", "pydefect, finite-size charge corrections, 27 runs: 1 to 4 s each on 4 vCPUs, summing to 66 s.", "Its runs, timed or not, include those on the perfect crystal, and the semilocal search for the defect's structures."]}}